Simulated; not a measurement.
{"reaction": "[Cu(CH₃O₃S)(H₂O)₅]⁺ + e⁻ ⇌ [Cu(CH₃O₃S)(H₂O)₃] + 2 H₂O", "what": "Reduction of Cu(II) with 1 × methanesulfonate, at a net charge of +1, to Cu(I), with no proton", "ligand": {"name": "methanesulfonate", "as_a_neutral_molecule": "CH₄O₃S", "SMILES_without_its_movable_protons,_and_with_its_donors_numbered": "[O-:1]S(C)(=[O:2])=[O:3]"}, "about": "An equilibrium in water at 25 °C and infinite dilution, of the sort that decides what wet etches, cleans and polishes dissolve and keep in solution. A complex here has one central atom, and is given in its lowest form found, with whatever number of bound waters that has. Ions and ligands are crossed to fill series, so many of these species would really precipitate, polymerise or react further, or form too slowly to be seen, and none of that is considered.", "series": ["Reduction of M(II) with 1 × methanesulfonate, at a net charge of +1, to M(I), with no proton", "Reduction of Cu(II) with 1 × L, at a net charge of +1, to Cu(I), with no proton", "Reduction of Cu(II) with n × methanesulfonate, at a net charge of +2 − n, to Cu(I), with no proton", "Reduction of Cu(II) with 1 × methanesulfonate, at a net charge of q, to Cu(I), with no proton"], "method": {"solvent": "There are two models of the water, both inside a continuum. The fuller one gives each solute 12 explicit outer waters, beyond any that are bound to its centre. The other has no outer waters. The continuum has no hydrogen bonds, and hydrates small or highly charged ions too weakly, so without outer waters a reaction that neutralises charge is often too favourable by many powers of ten.", "structures": "The learned potential OrbMol-v2, with a cheap continuum and corrections from DFT, searched the number of bound waters, the donors, the protons' places, the shape and the conformation. The lowest forms were then relaxed in B3LYP-D4 by PySCF, in C-PCM water with SMD's radii, with def2-SVP on H to F, def2-TZVP on heavier atoms (less the main groups' f functions), and diffuse functions on N, chalcogens and halogens. They were ranked by their free energy in ωB97M-V, the main method, less 8 kJ/mol for each bound water, which is our estimate of its gain from outer waters. The lowest was given outer waters, as were any close second and any likely form with one or two more bound waters, which may last only among outer ones. The lowest of those was then taken, by that method and the potential's vibrations, or by DFT's own where those were in doubt. It's used in every method. The model with no outer waters uses the form from which that cluster was begun, which needn't be its own lowest. Except under its clusters, a species is described below as it is with no outer waters.", "outer_waters": "The learned potential searched about 250 arrangements of the outer waters on that form, and B3LYP-D4 relaxed the whole of the likeliest cluster in which the solute keeps its protons and ligands. Its vibrations are from one-sided differences of DFT's forces, less the potential's estimate of their anharmonic error. A solute X has the chemical potential of X(H₂O)₁₂, less that of (H₂O)₁₂ at a twelfth of the liquid's concentration. One minimum so stands for the liquid's many arrangements. Bound waters may come off as it relaxes, which leaves more than 12 outer ones, and those further ones are subtracted at water's own chemical potential. The solute's conformation isn't searched again among the waters, so it may keep an inner hydrogen bond that they would really open. A free ligand, or an ion with only water's ligands, usually has the mean of two or three independent searches. Any CCSD(T) value with outer waters is ωB97M-V's, plus what CCSD(T) changes in the reaction without them, in which each proton is for this counted as H₃O⁺ less H₂O. There is none if a species has another form among the waters.", "free_energies": "All methods share the terms for nuclear motion: a rigid rotor with B3LYP-D4's unscaled harmonic vibrations, from differences of its forces, with Grimme's free-rotor entropy for modes under about 100 cm⁻¹. Small imaginary wavenumbers, which waters' nearly free turns often give, count as real. The terms include the spin's multiplicity and the symmetry number, which for a complex and its clusters is that of its donors on the nearest ideal polyhedron, halved if it's chiral and its ligand isn't. A linear complex has the whole molecule's, if that is larger. Other forms, conformers and orbital degeneracy aren't counted. Solutes are at 1 mol/L, and water is the pure liquid.", "energies": "Final energies are single points by PySCF, in the def2-TZVPD basis with density fitting, in SMD's continuum of water at 25 °C, with SMD18's radii for Br and I and at least 2 Å for each metal. Elements past Kr have def2's scalar-relativistic core potentials, and there is no other relativity, no spin–orbit coupling and no counterpoise correction. The second continuum is C-PCM, with 1.2 times the van der Waals radii (1.32 Å for H, and at least 2.4 Å for metals) and no surface tensions. The values in a vacuum are on the same structures. There most ions with two or more negative charges don't bind their last electrons, which only the basis holds in. Open shells are unrestricted. Several fillings of the centre's open shell were tried where its levels lie close.", "water": "With outer waters, a water molecule's chemical potential is the step from (H₂O)₁₂ to (H₂O)₁₃, by the means of about 16 searches of each. Without them, it's that of one molecule in the continuum, at 55.34 mol/L.", "protons": "With outer waters, the proton's chemical potential is calculated, as the step from (H₂O)₁₂ to H⁺(H₂O)₁₂. Without them it isn't calculated: its hydration free energy is −1112.5 kJ/mol, which Tissandier and colleagues derived from measurements (as given by Kelly, Cramer and Truhlar, J. Phys. Chem. B 111, 408).", "electrons": "The electron is at the standard hydrogen electrode, with H₂ gas at 1 bar calculated in the same method.", "properties": "Charges, spins and Wiberg's bond orders are of ωB97M-V's orbitals in SMD, in intrinsic atomic orbitals that are built on the free atoms' Hartree–Fock orbitals. The frontier levels are that calculation's too, where the lowest empty one is often a diffuse state, and the dipole is about the centre of mass.", "tests": "Of 464 species that were searched again with twice the starts, 13 came out over 14 kJ/mol lower with outer waters, which is 2.5 powers of ten in a constant, and 13 as much higher. The largest fall was 25 kJ/mol. Of 925 searches of outer waters on ions that had several, 1 ended over 25 kJ/mol above their middle one, or the lower of two. Such a stray is left out, but wouldn't be noticed in a complex with a ligand, which nearly always has only one. In 189 reactions with no outer waters, ωB97M-V/def2-QZVPPD was 2.9 kJ/mol from the main method on average (4.2% of their free energies' mean size). In 189 reactions with no outer waters, ωB97M-V by Psi4 was 0.9 kJ/mol from the main method on average (1.3% of their free energies' mean size).", "runs": "The runs below include those on rival forms, whose warnings needn't apply to the forms that are used."}, "results": [{"model": "with 12 outer waters", "equation": "[Cu(CH₃O₃S)(H₂O)₅]⁺ + e⁻ ⇌ [Cu(CH₃O₃S)(H₂O)₃] + 2 H₂O", "known_error": "Against 76 potentials that were measured, or follow from measured constants, ωB97M-V's values with 12 outer waters were 0.20 V off on average (34% of their mean size), with a mean error of +0.12. The other methods' average misses were: PBE0-D3(BJ) 0.19, r²SCAN-D4 0.31, CCSD(T) 0.08 (on 12). Between like-charged cases that differ only in the ion or the ligand, the 104 changes were off by 35% of their measured mean size, and 96% of the 83 of 0.2 V or more had the right sign. Within one oxidation state, the 46 changes were off by 14% of their measured mean size, and 100% of the 35 of 0.2 V or more had the right sign. The check of ωB97M-V, whose marks were 0.3 V, 50% and 85%, was passed. For the 4 with this case's charges, the mean error was +0.19. For the 12 with this ion, the mean error was −0.09, with a standard deviation of 0.09. Too few have this ligand to give an error for those.", "scatter": "Independent searches of one solute's outer waters scatter by about 6 kJ/mol, which here is a standard deviation of about 0.08 in the value.", "standard potential against the hydrogen electrode, in V": {"ωB97M-V": 0.07, "PBE0-D3(BJ)": 0.2, "r²SCAN-D4": -0.08}, "agreement": "The 3 methods differ in sign, and span 0.28. They share the structures and the model of the water, whose errors aren't in that spread."}, {"model": "with no outer waters", "equation": "[Cu(CH₃O₃S)(H₂O)₅]⁺ + e⁻ ⇌ [Cu(CH₃O₃S)(H₂O)₃] + 2 H₂O", "known_error": "Against 76 potentials that were measured, or follow from measured constants, ωB97M-V's values with no outer waters were 0.47 V off on average (83% of their mean size), with a mean error of +0.43. The other methods' average misses were: PBE0-D3(BJ) 0.36, r²SCAN-D4 0.27, LC-ωPBE-D3(BJ) 0.44, CCSD(T) 0.29 (on 12). Between like-charged cases that differ only in the ion or the ligand, the 104 changes were off by 29% of their measured mean size, and 99% of the 83 of 0.2 V or more had the right sign. Within one oxidation state, the 46 changes were off by 18% of their measured mean size, and 100% of the 35 of 0.2 V or more had the right sign. The check of ωB97M-V, whose marks were 0.3 V, 50% and 85%, was missed. For the 4 with this case's charges, the mean error was +0.48. For the 12 with this ion, the mean error was +0.38, with a standard deviation of 0.18. Too few have this ligand to give an error for those.", "standard potential against the hydrogen electrode, in V": {"ωB97M-V": 0.59, "PBE0-D3(BJ)": 0.4, "r²SCAN-D4": 0.19, "LC-ωPBE-D3(BJ)": 0.66}, "agreement": "The 4 methods agree in sign, and span 0.47, or 80% of ωB97M-V's value. They share the structures and the model of the water, whose errors aren't in that spread.", "in_another_continuum": {"ωB97M-V in C-PCM": 0.66}}], "free_energy's_parts_kJ_per_mol, with H₂ as the reductant": {"ωB97M-V energy in a vacuum": 938.3, "ωB97M-V SMD solvation": 195.5, "the protons' cited hydration": -1112.5, "B3LYP-D4 nuclear motion, with spin and symmetry": -78.0, "total with no outer waters": -56.6, "ωB97M-V change to the model with outer waters": 49.8, "total with 12 outer waters": -6.9}, "species": [{"species": "[Cu(CH₃O₃S)(H₂O)₅]⁺", "spin": "doublet", "spins_tried": ["doublet"], "ωB97M-V_⟨S²⟩": 0.751, "coordination_number": 6, "shape": "octahedral", "opposite_each_other": ["H₂O and H₂O", "H₂O and H₂O", "H₂O and sulfuryl O of CH₃O₃S"], "bonds_to_the_centre": [{"donor": "sulfuryl O of CH₃O₃S", "B3LYP-D4_lengths_Å": [2.016], "ωB97M-V_bond_orders": [0.2]}, {"donor": "H₂O", "B3LYP-D4_lengths_Å": [2.024, 2.032, 2.033, 2.321, 2.333], "ωB97M-V_bond_orders": [0.19, 0.17, 0.17, 0.07, 0.07]}], "ωB97M-V_charges_e": {"Cu": 1.46, "CH₃O₃S": -0.76, "H₂O, on average": 0.06}, "ωB97M-V_spin_on_the_centre": 0.8, "most_positive_proton": {"on": "O", "ωB97M-V_charge_e": 0.441, "B3LYP-D4_bond_length_Å": 0.973}, "ωB97M-V_levels_eV": {"highest filled": -10.704, "lowest empty": -1.06}, "ωB97M-V_dipole_D": 15.99, "ωB97M-V_SMD_solvation_energy_kJ_per_mol": -370.8, "B3LYP-D4_zero_point_energy_kJ_per_mol": 458.3, "symmetry_number": 4, "searched": {"relaxations by the learned potential": 176, "constitutions ranked by DFT": 14, "forms that DFT began to relax": 9}, "other_forms": [{"form": "[Cu(CH₃O₃S)(H₂O)₄]⁺", "spin": "doublet", "shape": "square pyramidal", "donors": {"sulfuryl O of CH₃O₃S": 1, "H₂O": 4}, "free_energy_above_it_with_no_outer_waters_kJ_per_mol": {"ωB97M-V": 4.4, "PBE0-D3(BJ)": 0.1, "r²SCAN-D4": 2.6, "LC-ωPBE-D3(BJ)": -3.6}}, {"form": "[Cu(CH₃O₃S)(H₂O)₃]⁺", "spin": "doublet", "shape": "square planar", "donors": {"sulfuryl O of CH₃O₃S": 1, "H₂O": 3}, "free_energy_above_it_with_no_outer_waters_kJ_per_mol": {"ωB97M-V": 22.0, "PBE0-D3(BJ)": 14.9, "r²SCAN-D4": 20.0, "LC-ωPBE-D3(BJ)": 9.7}}], "B3LYP-D4_harmonic_wavenumbers_cm⁻¹": "73i 36i 33 43 68 76 90 100 106 125 140 143 157 168 173 189 206 220 231 267 277 299 340 347 373 390 391 392 412 493 495 514 517 550 625 638 646 667 769 872 972 974 1003 1091 1174 1340 1400 1401 1568 1574 1583 1585 1593 3059 3178 3184 3397 3630 3730 3735 3762 3772 3806 3808 3814 3840", "B3LYP-D4_atoms_Å": "Cu 0.000 0.000 0.000; O -0.347 -3.603 0.410; S 0.097 -2.737 1.501; C -0.532 -3.384 3.017; O -0.507 -1.369 1.390; O 1.558 -2.643 1.612; H -0.213 -2.725 3.834; H -1.627 -3.424 2.948; H -0.115 -4.392 3.144; O 1.977 -0.280 0.334; O -1.974 0.269 -0.406; O -0.224 1.629 1.638; O -0.012 -1.633 -1.665; O 0.459 1.421 -1.378; H -0.154 1.259 2.532; H 1.398 1.673 -1.384; H 0.840 -1.720 -2.119; H -2.160 0.331 -1.358; H 2.355 0.425 0.887; H -2.318 1.092 -0.019; H -0.033 2.251 -1.254; H -0.148 -2.492 -1.218; H 0.438 2.338 1.611; H 2.080 -1.117 0.850", "its_clusters_with_outer_waters": [{"hydrogen_bonds_given_to_the_outer_waters": 9, "hydrogen_bonds_taken_from_them": 5, "ωB97M-V_charge_on_them_e": 0.38, "B3LYP-D4_bonds_to_the_centre_Å": {"sulfuryl O of CH₃O₃S": [2.049], "H₂O": [1.999, 2.003, 2.009, 2.365, 2.479]}, "ωB97M-V_chemical_potential_less_that_with_no_outer_waters_kJ_per_mol": -28.0}], "the_first_cluster's_B3LYP-D4_atoms_Å": "Cu 0.000 0.000 0.000; O 0.066 -4.236 0.713; S 0.082 -2.962 1.429; C -0.939 -3.129 2.859; O -0.527 -1.884 0.609; O 1.430 -2.580 1.891; H -0.962 -2.162 3.377; H -1.946 -3.413 2.528; H -0.504 -3.907 3.500; O 1.932 -0.358 0.368; O -1.954 0.273 -0.376; O -0.199 0.833 2.205; O 0.369 -1.025 -2.226; O 0.404 1.723 -0.939; H 0.371 0.312 2.821; H 1.369 1.912 -1.113; H 1.238 -0.678 -2.528; H -2.114 0.191 -1.360; H 2.398 0.405 0.807; H -2.313 1.154 -0.091; H 0.017 2.543 -0.540; H 0.511 -1.994 -2.136; H 0.190 1.737 2.236; H 1.987 -1.123 0.981; O 2.995 2.136 -1.442; H 3.146 1.263 -1.873; H 3.295 2.037 -0.515; O 1.016 -3.706 -1.860; H 0.640 -4.045 -1.018; H 0.871 -4.400 -2.521; O 3.153 1.816 1.336; H 3.858 1.769 1.998; H 2.462 2.421 1.701; O 3.017 -0.290 -2.761; H 3.398 -0.317 -3.651; H 3.313 -1.127 -2.317; O 1.451 -0.602 3.895; H 1.590 -1.361 3.291; H 2.308 -0.150 3.925; O -2.067 -0.188 -2.993; H -2.025 0.600 -3.556; H -1.131 -0.501 -2.903; O 1.028 3.314 2.175; H 0.431 3.714 1.496; H 0.997 3.895 2.949; O -0.719 3.910 0.208; H -1.614 3.541 0.420; H -0.861 4.720 -0.304; O 3.563 -2.652 -1.507; H 3.653 -2.481 -0.557; H 2.683 -3.087 -1.601; O -2.833 0.971 2.932; H -1.861 0.889 2.768; H -3.209 0.171 2.503; O -3.647 -1.206 1.325; H -4.551 -1.100 0.994; H -3.077 -0.807 0.632; O -2.970 2.527 0.733; H -3.034 2.065 1.614; H -3.868 2.810 0.502"}, {"species": "[Cu(CH₃O₃S)(H₂O)₃]", "spin": "singlet", "coordination_number": 4, "shape": "irregular, and nearest to tetrahedral", "bonds_to_the_centre": [{"donor": "sulfuryl O of CH₃O₃S", "B3LYP-D4_lengths_Å": [2.352], "ωB97M-V_bond_orders": [0.07]}, {"donor": "H₂O", "B3LYP-D4_lengths_Å": [2.039, 2.052, 2.258], "ωB97M-V_bond_orders": [0.15, 0.15, 0.08]}], "ωB97M-V_charges_e": {"Cu": 0.74, "CH₃O₃S": -0.82, "H₂O, on average": 0.03}, "most_positive_proton": {"on": "O", "ωB97M-V_charge_e": 0.435, "B3LYP-D4_bond_length_Å": 0.971}, "ωB97M-V_levels_eV": {"highest filled": -8.464, "lowest empty": 0.534}, "ωB97M-V_dipole_D": 7.16, "ωB97M-V_SMD_solvation_energy_kJ_per_mol": -113.7, "B3LYP-D4_zero_point_energy_kJ_per_mol": 327.7, "symmetry_number": 3, "searched": {"relaxations by the learned potential": 176, "constitutions ranked by DFT": 14, "forms that DFT began to relax": 9}, "other_forms": [{"form": "[Cu(CH₃O₃S)(H₂O)₂]", "spin": "singlet", "shape": "T-shaped", "donors": {"sulfuryl O of CH₃O₃S": 1, "H₂O": 2}, "free_energy_above_it_with_no_outer_waters_kJ_per_mol": {"ωB97M-V": -8.4, "PBE0-D3(BJ)": -9.4, "r²SCAN-D4": -6.7, "LC-ωPBE-D3(BJ)": -12.6}}, {"form": "[Cu(CH₃O₃S)(H₂O)]", "spin": "singlet", "shape": "linear", "donors": {"sulfuryl O of CH₃O₃S": 1, "H₂O": 1}, "free_energy_above_it_with_no_outer_waters_kJ_per_mol": {"ωB97M-V": -10.8, "PBE0-D3(BJ)": -11.8, "r²SCAN-D4": -6.2, "LC-ωPBE-D3(BJ)": -18.0}}], "B3LYP-D4_harmonic_wavenumbers_cm⁻¹": "34 45 48 69 79 86 107 119 159 187 204 225 290 306 335 344 350 364 414 427 500 508 533 540 559 720 768 826 967 970 1021 1118 1129 1337 1404 1404 1580 1587 1589 3056 3175 3177 3422 3510 3755 3805 3811 3825", "B3LYP-D4_atoms_Å": "Cu 0.000 0.000 0.000; O -0.237 1.786 1.512; S -1.284 2.745 1.109; C -1.423 3.939 2.408; O -0.910 3.477 -0.114; O -2.600 2.090 0.983; H -0.453 4.441 2.521; H -1.697 3.414 3.332; H -2.201 4.663 2.130; O -2.017 -0.373 -0.071; O 0.374 1.511 -1.635; O 1.867 -0.780 0.247; H -2.425 0.429 0.335; H -0.114 1.301 -2.447; H 2.560 -0.102 0.307; H -2.307 -1.123 0.472; H -0.069 2.309 -1.270; H 1.984 -1.331 1.038", "forms_compared_with_outer_waters": {"about": "Each is from its own search, and as DFT left it. Their free energies are by ωB97M-V and the learned potential's vibrations, and are unsure by about 10 kJ/mol. ", "forms": [{"form": "[Cu(CH₃O₃S)(H₂O)₃]", "spin": "singlet", "shape": "tetrahedral", "donors": {"sulfuryl O of CH₃O₃S": 1, "H₂O": 3}, "free_energy_kJ_per_mol": 0}, {"form": "[Cu(CH₃O₃S)(H₂O)₂]", "spin": "singlet", "shape": "T-shaped", "donors": {"sulfuryl O of CH₃O₃S": 1, "H₂O": 2}, "free_energy_kJ_per_mol": 14}]}, "its_clusters_with_outer_waters": [{"hydrogen_bonds_given_to_the_outer_waters": 4, "hydrogen_bonds_taken_from_them": 5, "ωB97M-V_charge_on_them_e": 0.02, "B3LYP-D4_bonds_to_the_centre_Å": {"sulfuryl O of CH₃O₃S": [2.078], "H₂O": [2.019, 2.286, 2.299]}, "ωB97M-V_chemical_potential_less_that_with_no_outer_waters_kJ_per_mol": -3.3}], "the_first_cluster's_B3LYP-D4_atoms_Å": "Cu 0.000 0.000 0.000; O -0.683 1.806 0.768; S -1.872 2.461 0.151; C -2.173 3.905 1.123; O -1.601 2.879 -1.224; O -3.064 1.603 0.256; H -1.286 4.548 1.068; H -2.362 3.590 2.158; H -3.051 4.416 0.707; O -2.039 -1.032 -0.054; O 0.006 0.716 -2.184; O 1.361 -1.487 0.116; H -2.618 -0.261 0.101; H -0.552 -0.008 -2.561; H 2.277 -1.106 0.130; H -2.083 -1.582 0.766; H -0.561 1.509 -2.129; H 1.237 -2.020 0.943; O 5.223 -2.191 -1.569; H 4.782 -1.537 -0.978; H 5.176 -3.034 -1.093; O -2.450 -0.389 3.953; H -3.188 0.102 3.520; H -1.661 0.199 3.837; O 2.762 0.670 -2.549; H 2.916 -0.192 -3.006; H 1.784 0.729 -2.455; O -1.431 -1.563 -2.739; H -0.626 -2.122 -2.637; H -1.783 -1.499 -1.824; O -0.273 1.230 3.508; H -0.420 1.475 2.572; H 0.523 0.647 3.492; O 0.982 -2.869 -2.222; H 1.133 -2.448 -1.339; H 0.969 -3.823 -2.056; O 1.912 -0.472 3.480; H 1.534 -1.319 3.147; H 2.534 -0.194 2.790; O -1.921 -2.408 2.304; H -2.154 -1.689 2.964; H -2.517 -3.149 2.490; O -4.431 1.028 2.620; H -5.188 0.479 2.365; H -3.979 1.241 1.775; O 3.735 -0.281 -0.233; H 3.405 0.201 -1.043; H 4.070 0.396 0.374; O 0.757 -2.745 2.409; H 1.019 -3.650 2.635; H -0.236 -2.721 2.423; O 3.245 -1.884 -3.541; H 3.971 -2.081 -2.907; H 2.451 -2.302 -3.137"}], "run_times": ["a search by a learned potential (OrbMol-v2, with a cheap continuum), with single points and forces by B3LYP-D4 in C-PCM water in PySCF, 2 runs (18 to 24 atoms): 393 to 622 s each on 8 vCPUs (AMD EPYC, Intel Xeon).", "relaxation of the likeliest forms by B3LYP-D4 in C-PCM water, in PySCF (24 atoms): 1,266 s on 16 vCPUs (AMD EPYC).", "a search by a learned potential (OrbMol-v2, with a cheap continuum), with single points by B3LYP-D4 in C-PCM water in PySCF (3 atoms): 18 s on 8 vCPUs (AMD EPYC).", "relaxation of the likeliest forms by B3LYP-D4 in C-PCM water, in PySCF (3 atoms): 17 s on 4 vCPUs (AMD EPYC).", "vibrations by B3LYP-D4 in C-PCM water, in PySCF, 2 runs (2 to 3 atoms): 5 to 7 s each on 4 vCPUs (AMD EPYC).", "def2-TZVPD single points in PySCF, in four functionals in SMD water, and in ωB97M-V also in C-PCM and a vacuum, 12 runs (2 to 24 atoms): 5 to 1,794 s each on 4 vCPUs (AMD EPYC, Intel Xeon).", "vibrations by B3LYP-D4 in C-PCM water, in PySCF, 8 runs (12 to 24 atoms): 104 to 1,099 s each on 16 vCPUs (AMD EPYC, Intel Xeon).", "relaxation of the likeliest forms by B3LYP-D4 in C-PCM water, in PySCF, 3 runs (18 to 21 atoms): 319 to 588 s each on 8 vCPUs (AMD EPYC, Intel Xeon).", "a search of outer waters by a learned potential (OrbMol-v2, with a cheap continuum), 3 runs (51 to 60 atoms): 845 to 995 s each on 32 vCPUs (AMD EPYC, Intel Xeon).", "relaxation with outer waters by B3LYP-D4 in C-PCM water, in PySCF (60 atoms): 1,396 s on 32 vCPUs (Intel Xeon).", "vibrations with outer waters by B3LYP-D4 in C-PCM water, in PySCF, 7 runs (54 to 60 atoms): 1,845 to 2,637 s each on 32 vCPUs (AMD EPYC).", "def2-TZVPD single points in PySCF, in three functionals in SMD water, 2 runs (54 to 60 atoms): 804 to 1,282 s each on 32 vCPUs (AMD EPYC, Intel Xeon).", "relaxation with outer waters by B3LYP-D4 in C-PCM water, in PySCF, 2 runs (51 to 54 atoms): 629 to 924 s each on 16 vCPUs (AMD EPYC, Intel Xeon).", "def2-TZVPD single points in PySCF, in three functionals in SMD water (51 atoms): 1,026 s on 16 vCPUs (AMD EPYC).", "relaxation by B3LYP-D4 in C-PCM water, in PySCF (2 atoms): 17 s on 4 vCPUs (AMD EPYC)."]}